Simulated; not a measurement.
{"formula": "Nb2C", "space_group": "Pbcn", "property": "orbital make-up of the electronic states", "method": {"name": "r²SCAN, with Löwdin's projections of the states", "program": "our DFT code", "known_error": "In our tests on 61 crystals, our DFT code and VASP agreed within 0.05 eV on a centre and 1 point on a share nine times in ten, but another choice of orbitals often changes a share by 10 to 60% of itself, and typically moves a centre by 0.1 eV, or by 0.3 for an early metal's d and 0.7 for a metal's p."}, "notes": ["Our DFT code projects the states on free atoms' orbitals, made orthogonal by Löwdin's method, and our own script averages over energy, so counts and shares are approximate.", "A shell's centre is the mean energy of the middle 80% of its filled states, over all its element's atoms, and its marks are the means around their 10% and 90% points. Its count includes its share of the bonds, so a formally empty shell has one too.", "Energies are from the Fermi level, and states are counted down to −17 eV. A shell may have gaps between its marks, so its centre is a mean and needn't be a level. Weight in a distant band can pull a mark far out, and the centre too.", "Densities of states are of both spins, and are converged to about 5%, except beside narrow peaks and in dips. Those at the Fermi level are averaged over about 0.1 eV, so beside a steep edge they take in its tail.", "The rest of the states lies in shells that aren't named, such as most elements' outer s, or in no orbital, as between the atoms. Most metals' empty p shells aren't projected on, so their neighbours' counts and shares take in part of that weight."], "caution": "The crystal's structure or ground state is in some doubt; see the notes after the results.", "structure": {"cell": {"a": 4.961, "b": 6.255, "c": 5.429}, "sites": [["Nb", "8d", 0.2466, 0.1211, 0.0772], ["C", "4c", 0, 0.3778, 0.25]], "relaxed_in": "r²SCAN", "starting_structure": "a calculated one from the Alexandria database"}, "values": {"filled_shells": {"Nb 4d": {"electrons_per_atom": 4.0, "centre_eV": -2.44, "lower_mark_eV": -6.7, "upper_mark_eV": -0.5}, "C 2p": {"electrons_per_atom": 3.2, "centre_eV": -3.97, "lower_mark_eV": -5.4, "upper_mark_eV": -2.1}}, "states_at_the_fermi_level_per_eV_per_atom": 0.38, "mean_states_per_eV_per_atom_in_ranges_from_the_fermi_level": {"−1.5 to 0 eV": 0.73, "−0.3 to 0 eV": 0.56, "0 to 0.3 eV": 0.29, "0 to 1.5 eV": 0.41}, "shares_at_the_fermi_level_percent": {"Nb 4d": 87, "C 2p": 5, "the rest": 8}, "states_at_the_fermi_level_per_eV_per_atom_of_its_element": {"Nb 4d": 0.5, "C 2p": 0.063}}, "ground_state": {"method": "r²SCAN", "program": "our DFT code", "energy_above_hull_meV_per_atom": 17, "magnetic_order": "none"}, "notes_on_the_results": {"notes": ["Within 1.5 eV of the Fermi level the density of states, per eV and atom and averaged over about 0.1 eV, is highest (0.98) at −0.45 eV. It stays above half of that from −2.53 to −0.08 eV, which reaches beyond those 1.5 eV. Within 1.5 eV of the Fermi level it is lowest (0.28) at +0.15 eV.", "The remaining notes are on the crystal's structure and ground state.", "The crystal lies 17 meV per atom above another structure of this formula, one from the Materials Project in space group Pnma."]}, "run_times": {"this_property": ["Our DFT code, r²SCAN single point with density of states (12 atoms, 294 k-points, 1,716-point k-mesh for the density of states): 21 s on 16 vCPUs (AMD EPYC)."]}}